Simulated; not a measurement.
{"what": "Modifying a surface, as before an etch: added H, on bare NiSi(010), in the setting Pnma, whose b is the shortest axis", "coverage": "8 H atoms in the cell, which is 7.1 per nm², or 2 for each (1×1) cell of the unreconstructed face", "series": "The coverage changes, through 1, 4, 8, 12, 16, 24 and 32 in the cell.", "method": "Plane-wave PAW DFT in our DFT code, with a smooth cutoff centred on 570 eV, a shifted 3×3 mesh, a dipole correction, and Gaussian smearing of 0.2 eV, extrapolated to zero. Slabs and gases were relaxed in r²SCAN+rVV10. RPBE and rev-vdW-DF2 are single points on the r²SCAN+rVV10 structures and lattice, and of those only rev-vdW-DF2 has dispersion. The cell keeps the untreated lattice, so a modified layer can be strained. Energies have no zero-point, thermal or spin–orbit terms, and none is a barrier. Each slab's energy had a search for lower electronic states, spin-polarised ones included. Each gas is the lowest of a few shapes, in each functional's own lowest spin, which needn't be the measured ground state.", "starting_surface": "Ni₄₀Si₄₀, over 112.9 Å². The slab was cut from the bulk crystal, with 5 atomic layers. The lowest 2 are held at the bulk's places. This five-layer slab takes a (1×2) distortion of up to 0.5 Å, which is calculated and not a measured one, and an adsorbate can change it.", "search": "Basin hopping with short anneals, on the learned potentials PET-MAD-XS and PET-MAD-S (1.6), which have no spin, tried 10,984 structures, with the added atoms on the surface, in its bonds and beneath it. From the lowest, 200 more were tried on another learned potential. The lowest structures with other added elements were also tried here, first on a learned potential. The surface's own atoms could move, but none was added or lost. A structure didn't count if a molecule had come off (but for a hydride that hydrogen bonds hold), if two like added atoms had bonded, if one lay among the held atoms, or if it stood over 6 Å above the starting top. DFT calculated 20 of them and relaxed 4, with PET-MAD-S choosing the optimiser's steps. DFT ranked them without spin, apart from the few that had a search for lower states. The lowest in this cell needn't be the real surface's form, nor one that it can reach.", "known_errors": "This surface's values haven't been checked against measurements. On elemental metals, r²SCAN+rVV10 overbound 14 measured adatoms by a mean 12% of their bonds (0.41 eV), and RPBE erred by 5%. Against nine measured enthalpies of reactions among main-group gases, the bare electronic energies were off by a mean 2% (0.16 eV) in r²SCAN+rVV10, 8% in RPBE, 5% in rev-vdW-DF2 and 2% in HSE06. Against four of tungsten's fluorides, which also lack spin–orbit coupling, r²SCAN+rVV10 overbound by a mean 7% (0.9 eV). Removal energies haven't been checked against measurements, and aren't etch rates. They can jump by several eV between coverages, with how well the hole heals. Of about 1,600 whose remaining atoms another calculation also reached, a fifth were over 10% lower with the rest in its lowest known form. RPBE's removal energies can be far below the others'. In one test each on Si, TiN and HfO₂, relaxing the slabs in RPBE at its own volume raised them by 1, 5 and 19% (up to 0.65 eV), which closed under a fifth of that difference. A second search, twice as hard and from another seed, ended over 0.05 eV a cell above or below the first in 3 of 78 plain overlayers, and in 33 of 76 rebuilt layers. Those 33 differed by a median 3% of the mean reaction energy (0.04 eV), and four by over 10%. On the same structures and one k-point, VASP differed from our DFT code by a mean 0.7% in both 173 reaction energies (0.01 eV) and 100 removal energies (0.03 eV). Lower structures can still have been missed. A rebuilt layer's shift of levels depends on the structure that its search ended in, which all the methods share. In 76 such layers a second search moved it by a mean 22% (0.24 eV) in r²SCAN+rVV10, and by up to 2 eV, with a change of sign. It moved 78 plain overlayers' shifts by a mean 4%, and seven of those by 0.05 to 0.5 eV.", "lowest_structure_in_r²SCAN+rVV10": "Back bonds broken in the cell: 4. Added atoms that lie beneath a neighbour: 0.", "reaction_energies_eV (negative is downhill)": [{"reaction": "1/2 H₂(g) → H(surface)", "mean_from_the_starting_surface": {"r²SCAN+rVV10": -0.55, "RPBE": -0.27, "rev-vdW-DF2": -0.41}, "methods_on_its_sign": "they agree", "mean_from_4_to_8_in_the_cell": {"r²SCAN+rVV10": -0.46, "RPBE": -0.09, "rev-vdW-DF2": -0.32}}, {"reaction": "H(g) → H(surface)", "mean_from_the_starting_surface": {"r²SCAN+rVV10": -2.88, "RPBE": -2.55, "rev-vdW-DF2": -2.84}, "methods_on_its_sign": "they agree"}], "taking_off_an_atom": {"about": "The energy to take one atom of the surface into the gas, alone or with ligands from within 5 Å. PET-MAD-S ranked up to 12 unlike atoms that have enough within that reach, mostly with only their own and the nearest others, and DFT relaxed what the easiest of those left behind. That had no further search, so each value is an upper bound on its reaction's energy in this cell. A lone atom was taken from a modified site. Bonds and moves are net changes, since a like atom can drop into the hole. Only these products were tried.", "from_the_starting_surface": [{"leaves_as": "Ni(g)", "its_unpaired_electrons_in_r²SCAN+rVV10": 2, "energy_eV": {"r²SCAN+rVV10": 5.79, "RPBE": 5.2, "rev-vdW-DF2": 5.89}, "methods_on_the_sign": "they agree", "bonds_cut": {"Ni–Si": 4}, "atoms_tried": 3, "largest_move_of_the_rest_Å": 0.39, "with_the_rest_in_its_lowest_known_form": {"about": "Another calculation reached a lower structure of the remaining atoms, by taking NiO off the surface with added O (1 in the cell). Getting there from this one may take several hops, which weren't calculated.", "energy_eV": {"r²SCAN+rVV10": 5.63, "RPBE": 5.11, "rev-vdW-DF2": 5.75}}}]}, "the_modified_layer": {"about": "All in r²SCAN+rVV10, as means over each group. For the surface's own atoms, two numbers are the values before and after the modification. Bonds are judged by distance. A back bond joins two of the starting surface's atoms, other than H and terminal groups, and counts as broken once it's 25% longer or another atom has gone into it. ICOHP (more negative for a stronger covalent bond, and not a bond energy) and the bond order ICOBI come from our DFT code's own, still provisional projection, and compare only between bonds of the same elements. Bader's charges are left out where their basins are in doubt. Löwdin's depend on the projection, and show only trends.", "added_atoms": [{"atoms": "8 H, bonded to 1 Si", "height_over_those_Å": 1.35, "Bader_charge_e": -0.67, "Löwdin_charge_e": -0.06, "H–Si": {"length_Å": 1.495, "ICOHP_eV": -5.92, "ICOBI": 0.85}}], "lowest_and_highest_added_atom_over_the_starting_top_Å": [1.4, 1.4], "mean_distance_to_the_nearest_like_added_atom_Å": {"H": 2.65}, "the_surface's_atoms": [{"atoms": "8 Si, bonded to 1 H of the added atoms", "rise_Å": 0.06, "Bader_charge_e": [0.29, 1.05], "change_of_Löwdin_charge_e": 0.13, "back_bonds_an_atom": {"before": 5.0, "kept": 4.5, "broken": 0.5}, "kept_back_bonds": {"to": "Ni, Si", "length_Å": [2.365, 2.344], "ICOHP_eV": [-2.22, -2.26], "ICOBI": [0.362, 0.351]}}], "broken_back_bonds_in_the_cell": 4}, "levels_eV": {"work_function_before_and_after": {"r²SCAN+rVV10": [4.78, 4.95], "RPBE": [4.55, 4.74], "rev-vdW-DF2": [4.87, 5.04]}, "its_change": {"r²SCAN+rVV10": 0.16, "RPBE": 0.19, "rev-vdW-DF2": 0.17}}, "other_structures": {"others_that_r²SCAN+rVV10_relaxed_to_within_0.01_to_0.2_eV_a_cell": 0, "some_with_other_sites_or_bonds (which needn't be the next lowest)": [{"r²SCAN+rVV10_energy_above_this_one_eV_a_cell": 1.09, "added_atoms": "4 H bonded to 1 Si; 4 H bonded to 2 Ni. Broken bonds of the surface's own: 0."}]}, "structure": {"about": "Relaxed in r²SCAN+rVV10, in Cartesian Å, and without its 32 deepest atoms.", "cell": [[10.179, 0.0, 0.0], [0.0, 11.095, 0.0], [0.0, 0.0, 26.0]], "added": ["H 9.38 1.02 10.02", "H 4.29 1.02 10.02", "H 4.29 6.57 10.02", "H 9.38 6.57 10.02", "H 6.83 1.75 10.01", "H 1.74 1.75 10.01", "H 6.83 7.30 10.01", "H 1.74 7.30 10.01"], "others": ["Si 4.16 0.40 8.66", "Si 9.25 0.40 8.66", "Si 6.71 2.37 8.66", "Si 9.25 5.95 8.66", "Si 4.16 5.95 8.66", "Si 1.62 2.37 8.66", "Si 1.62 7.92 8.66", "Si 6.71 7.92 8.66", "Ni 7.54 10.03 8.41", "Ni 2.45 10.02 8.41", "Ni 7.54 4.48 8.41", "Ni 5.00 3.84 8.41", "Ni 10.09 3.84 8.41", "Ni 2.45 4.48 8.41", "Ni 10.09 9.39 8.41", "Ni 5.00 9.39 8.41", "Ni 5.15 1.72 7.00", "Ni 0.06 1.72 7.00", "Ni 2.61 1.06 7.00", "Ni 7.70 1.06 7.00", "Ni 0.06 7.26 7.00", "Ni 5.15 7.26 7.00", "Ni 7.70 6.60 7.00", "Ni 2.61 6.60 7.00", "Si 3.44 3.16 6.99", "Si 5.98 10.71 6.99", "Si 0.89 10.71 6.99", "Si 8.53 3.16 6.99", "Si 0.89 5.16 6.99", "Si 8.53 8.71 6.99", "Si 3.44 8.71 6.99", "Si 5.98 5.16 6.99", "Ni 5.04 9.37 5.35", "Ni 2.49 4.50 5.35", "Ni 5.04 3.82 5.35", "Ni 10.13 9.37 5.35", "Ni 10.13 3.82 5.35", "Ni 2.49 10.05 5.35", "Ni 7.58 10.05 5.35", "Ni 7.58 4.50 5.35", "Si 4.18 0.46 5.33", "Si 4.18 6.01 5.33", "Si 9.27 6.01 5.33", "Si 9.27 0.46 5.33", "Si 1.63 2.31 5.33", "Si 1.63 7.86 5.33", "Si 6.72 2.31 5.33", "Si 6.72 7.86 5.33"]}, "run_times": ["r²SCAN+rVV10 relaxation of the starting surface in our DFT code, with other functionals' single points (80 atoms): 3,146 s on 16 vCPUs (Intel Xeon).", "r²SCAN+rVV10 relaxations of a gas in our DFT code, with other functionals' single points, 3 runs (1 to 2 atoms): 29 to 468 s each on 8 vCPUs (AMD EPYC).", "relaxations with the treatment undone, on the learned potential PET-MAD-S (1.6): 19 s on 32 vCPUs (Intel Xeon).", "r²SCAN+rVV10 relaxations of the surfaces that products leave behind, in our DFT code, with other functionals' single points (79 atoms): 815 s on 32 vCPUs (Intel Xeon).", "basin hopping on the learned potentials PET-MAD-XS and PET-MAD-S (1.6), 2 runs (88 atoms): 1,309 to 1,330 s each on 16 vCPUs (AMD EPYC, Intel Xeon).", "random changes to structures, with no calculation: 6 s on 4 vCPUs (AMD EPYC).", "relaxations with a learned potential, and not DFT, 2 runs (88 atoms): 1 to 15 s each on one shared H100.", "r²SCAN+rVV10 relaxations of a coverage's candidates in our DFT code, with other functionals' single points (88 atoms): 1,922 s on 32 vCPUs (Intel Xeon).", "a look for atoms to remove, on the learned potential PET-MAD-S (1.6): 1 s on 32 vCPUs (AMD EPYC 9755)."]}